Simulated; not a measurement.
{"formula": "HfTaFe2", "space_group": "Fm-3m", "property": "optical response and colour of a metal", "method": {"name": "r²SCAN", "program": "dft", "known_error": "In our tests on 21 metals, its reflectance near 633 nm missed the measured one by 4 percentage points in the median, but by 19 to 28 in copper, TiN and AuAl₂, and in an earlier test by 38 in VN."}, "notes": ["The spectrum is that of independent particles, without local fields or spin–orbit coupling. The free electrons' damping isn't calculated, but taken as 0.1 eV. The transitions between bands are smeared by 0.1 eV, and their lifetimes, which would smooth peaks and dips, are left out.", "A reflectance is a flat surface's at normal incidence, and the colour is that of its mirror reflection in daylight. They and ε are means over polarisations. The film is free-standing and has that mean ε, and the sunlight is AM1.5G. The sphere is far smaller than the wavelength, and a value for a range is a mean over photon energy.", "These are the figures of the magnetic order that is given, and can change much with that order. The plasma energy and colour can be far off if the moments are false. Its magnetic order, with its orbitals, has less symmetry than the structure, and so adds to any difference between polarisations. Domains, or warmth, would average that part out.", "The lowest plasmon is taken as the first energy at which ε₁ rises through zero with an ε₂ under 2, or under 5 if that zero is sharp. The strongest peak of energy loss can lie far higher. Over 8 eV ε₁ often grazes zero, so the plasmon can be many eV wide, and another zero could have counted. Its energy hasn't been tested against measurement.", "The remaining notes are on the crystal's structure and ground state.", "r²SCAN puts the magnetic metals Cr, Fe and Co too low in energy beside many of their compounds, so one that has been made can seem unstable, most of all where that element is among its competing phases.", "r²SCAN can give a metal moments that are too large, or that the real one lacks, and can choose the wrong order."], "caution": "The crystal's structure or ground state is in some doubt; see the notes after the results.", "values": {"unscreened_plasma_energy_of_free_electrons_eV": 3.98, "polarisation_of_plasmon_and_onset": "in the direction in which the crystal conducts best", "lowest_plasmon_eV": 20.35, "interband_onset_eV": null, "reflectance_percent": {"450 nm": 53, "550 nm": 54, "633 nm": 54, "650 nm": 54}, "permittivity_at_633_nm": {"ε1": 8.2, "ε2": 25}, "interband_ε2": {"0.5 eV": 57, "0.75 eV": 29, "1 eV": 27, "1.25 eV": 25, "1.5 eV": 24, "2 eV": 25, "3 eV": 20, "5 eV": 11}, "colour_CIELAB": {"L*": 78, "a*": 1, "b*": 1, "C*": 1}, "sunlight_absorbed_by_an_opaque_piece_percent": 44, "daylight_through_a_10_nm_film_percent": 18, "width_of_hyperbolic_range_eV": null, "absorption_of_a_small_sphere_in_water_um2_per_um3": {"400 to 700 nm": 10, "700 to 1350 nm": 4.9}, "mean_interband_ε2_from_800_to_2500_nm": 29}, "structure": {"cell": {"a": 6.197}, "sites": [["Hf", "4a", 0, 0, 0], ["Ta", "4b", 0.5, 0.5, 0.5], ["Fe", "8c", 0.25, 0.25, 0.25]], "relaxed_in": "r²SCAN", "starting_structure": "a calculated one from the Alexandria database"}, "ground_state": {"method": "r²SCAN", "program": "dft", "energy_above_hull_meV_per_atom": 114, "magnetic_order": "antiferromagnetic"}, "notes_on_the_results": {"notes": ["The free electrons' plasma energy is 3.98 eV (4.2 at 11° from a, 4.2 at 11° from b and 3.6 along c). The plasmon is given for light polarised in the direction in which the crystal conducts best. That polarisation's ε₁ first rises through zero at 0.98 eV, but with an ε₂ of 28 that is too damped to count as a plasmon. The lowest zero that is sharp, or has little loss, is the plasmon at 20.35 eV.", "For light polarised in the direction in which the crystal conducts best, the ε₂ of the transitions between bands is already over 1 at 0.3 eV, the lowest energy that is looked at, so no onset is given. A clear window, in which it stays under 1 just above the plasmon, is looked for only where the plasmon lies under 5 eV.", "The absorption of a small sphere of it in water has no strong, clear peak between 0.5 and 5 eV, but rises to 49 μm² per μm³ by 5 eV. The sphere's plasmon needs ε₁ near −3.5 and a small ε₂.", "From 2.91 eV to 3.68 eV, ε₁ is negative for one polarisation and positive for another, and that is the widest of several such stretches. But to count as hyperbolic it has to be larger in size than ε₂ in both, and no such range is 0.05 eV wide. Within that stretch it comes nearest at 3.21 eV, where ε is −2.5 + 20i along c and 2.2 + 17i along b.", "The order of its spins splits polarisations that the structure makes alike, so its contrast between polarisations and any hyperbolic range may owe something to that order, and aren't given as values.", "The remaining notes are on the crystal's structure and ground state.", "In its magnetic order, a distortion strains the crystal by up to 1.5%, which is averaged out in the structure that is given."]}, "run_times": {"this_property": ["r²SCAN single point with independent-particle optics (8 atoms, 2,048 k-points, 150 bands, k·p interpolation between the k-points, spin-polarised): 2.5 min on 16 vCPUs (AMD EPYC)."]}}